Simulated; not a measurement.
{"formula": "Ca5Pt2Ag2", "space_group": "Cmce", "property": "optical response and colour of a metal", "method": {"name": "r²SCAN", "program": "dft", "known_error": "In our tests on 21 metals, its reflectance near 633 nm missed the measured one by 4 percentage points in the median, but by 19 to 28 in copper, TiN and AuAl₂, and in an earlier test by 38 in VN."}, "notes": ["The spectrum is that of independent particles, without local fields or spin–orbit coupling. The free electrons' damping isn't calculated, but taken as 0.1 eV. The transitions between bands are smeared by 0.1 eV, and their lifetimes, which would smooth peaks and dips, are left out.", "A reflectance is a flat surface's at normal incidence, and the colour is that of its mirror reflection in daylight. They and ε are means over polarisations. The film is free-standing and has that mean ε, and the sunlight is AM1.5G. The sphere is far smaller than the wavelength, and a value for a range is a mean over photon energy.", "r²SCAN puts the filled d bands of Ag too high, so any transitions from them begin too low, in a true metal by some tenths of an eV.", "The lowest plasmon is taken as the first energy at which ε₁ rises through zero with an ε₂ under 2, or under 5 if that zero is sharp. The strongest peak of energy loss can lie far higher. Over 8 eV ε₁ often grazes zero, so the plasmon can be many eV wide, and another zero could have counted. Its energy hasn't been tested against measurement."], "structure": {"cell": {"a": 15.499, "b": 7.736, "c": 7.769}, "sites": [["Ca", "4a", 0, 0, 0], ["Ca", "16g", 0.1273, 0.1725, 0.3297], ["Pt", "8f", 0, 0.1253, 0.6264], ["Ag", "8d", 0.2103, 0, 0]], "relaxed_in": "r²SCAN", "starting_structure": "a calculated one from the Alexandria database"}, "values": {"unscreened_plasma_energy_of_free_electrons_eV": 3.07, "least_unscreened_plasma_energy_over_polarisations_eV": 2.85, "polarisation_of_plasmon_and_onset": "along c", "lowest_plasmon_eV": 9.73, "interband_onset_eV": null, "reflectance_percent": {"450 nm": 46, "550 nm": 51, "633 nm": 56, "650 nm": 57}, "permittivity_at_633_nm": {"ε1": -5.1, "ε2": 10}, "interband_ε2": {"0.5 eV": 62, "0.75 eV": 46, "1 eV": 33, "1.25 eV": 21, "1.5 eV": 14, "2 eV": 9.7, "3 eV": 6.1, "5 eV": 3.6}, "plasmonic_quality_−ε1/ε2_at_633_nm": 0.5, "colour_CIELAB": {"L*": 77, "a*": -2, "b*": 6, "C*": 6}, "sunlight_absorbed_by_an_opaque_piece_percent": 41, "daylight_through_a_10_nm_film_percent": 40, "width_of_hyperbolic_range_eV": 0.0, "absorption_of_a_small_sphere_in_water_um2_per_um3": {"400 to 700 nm": 32, "700 to 1350 nm": 7.4}, "mean_interband_ε2_from_800_to_2500_nm": 33}, "ground_state": {"method": "r²SCAN", "program": "dft", "energy_above_hull_meV_per_atom": 37, "magnetic_order": "none"}, "notes_on_the_results": {"notes": ["The free electrons' plasma energy is 3.07 eV (3.1 along a, 2.8 along b and 3.2 along c). The plasmon is given for light polarised along c, where the crystal conducts best. That polarisation's ε₁ first rises through zero at 7.89 eV, but with an ε₂ of 2.1 that is too damped to count as a plasmon. With such a loss a zero counts only if its width is under a fifth of its energy, and this one's width is 7.63 eV. The lowest zero that is sharp, or has little loss, is the plasmon at 9.73 eV.", "For light polarised along c, the ε₂ of the transitions between bands is already over 1 at 0.3 eV, the lowest energy that is looked at, so no onset is given. A clear window, in which it stays under 1 just above the plasmon, is looked for only where the plasmon lies under 5 eV.", "At 633 nm, depending on the polarisation, it reflects 60% along a, 53% along b and 54% along c, a contrast of 6 points by the unrounded values.", "Between 0.5 and 5 eV, a small sphere of it in water absorbs with its most prominent peak at 4.84 eV, where its cross-section for each volume is 105 μm² per μm³ and ε is −1.6 + 3.5i for the polarisation that absorbs most. The sphere's plasmon needs ε₁ near −3.5 and a small ε₂.", "From 3.73 eV to 4.40 eV, ε₁ is negative for one polarisation and positive for another. But to count as hyperbolic it has to be larger in size than ε₂ in both, and no such range is 0.05 eV wide. Within that stretch it comes nearest at 4.24 eV, where ε is 1.2 + 5.5i along a, −1.0 + 5.1i along b and −1.6 + 5.1i along c."]}, "run_times": {"this_property": ["r²SCAN single point with independent-particle optics (18 atoms, 144 k-points, 36-point k-mesh for the optics, 325 bands, k·p interpolation between the k-points): 84 s on 16 vCPUs (Intel Xeon)."]}}